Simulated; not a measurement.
{"formula": "BaTi4(PO4)6", "space_group": "R-3", "property": "phonon spectrum", "method": {"name": "harmonic phonons by finite displacements in r²SCAN", "program": "The DFT code for the forces and phonopy 4.13 for the interpolation, with our own scripts for the force constants and sums", "known_error": "In our tests of r²SCAN on insulators without moments, the highest optical frequency at Γ, without any longitudinal shift, was typically 1.3% from the measured one (91 crystals) and the entropy at 298 K 1.2% (62), with nine in ten within about 6 and 4%, but one soft polar mode was 30% too low."}, "notes": ["The force constants are from frozen waves at 4 distinct wavevectors, on a superlattice that is at least 16 Å across.", "The LO–TO splitting is from Born charges and ε∞ found by perturbation theory with r²SCAN.", "The optical frequencies at Γ are without the shift of the longitudinal modes.", "The sums over the modes are given whether or not the crystal survives to each temperature, and leave out anharmonicity and thermal expansion.", "An instability between the calculated wavevectors could be missed, as could a weak one to a uniform strain.", "The Debye temperature is that of a Debye spectrum with the same mean frequency, and can lie far from the usual one, which rests on the sound waves.", "The dispersion's lines are in the reciprocal axes of the conventional cell, and run from Γ up to the wave that doubles the primitive cell. A point with * is interpolated, which is least sure for the lowest branches, and can make a real mode imaginary. At ζ = 0 the longitudinal modes have their shift for that direction. Only the lowest and the highest modes are listed, and … stands for the rest.", "Wavevectors q are in the reciprocal axes of the conventional cell.", "The remaining notes are on the crystal's structure and ground state.", "In a wide-gap oxide of Ti, V, Nb, Ta, Mo or W, the gap in r²SCAN is typically 0 to 15% below the measured edge of absorption, by our tests."], "values": {"has_imaginary_modes": false, "highest_frequency_cm-1": 1239, "optical_frequencies_at_gamma_cm-1": [56, 56, 93, 93, 123, 128, 128, 130, 150, 150, 155, 156, 173, 173, 176, 177, 177, 187, 191, 191, 195, 217, 217, 224, 231, 242, 242, 251, 251, 279, 279, 287, 287, 290, 294, 298, 304, 313, 313, 326, 326, 328, 335, 335, 348, 350, 350, 372, 372, 396, 417, 417, 426, 429, 429, 439, 452, 452, 452, 483, 528, 528, 533, 533, 556, 565, 582, 582, 585, 592, 609, 609, 626, 634, 634, 645, 645, 666, 973, 973, 979, 979, 990, 990, 990, 997, 997, 1001, 1003, 1003, 1011, 1011, 1013, 1051, 1051, 1053, 1053, 1054, 1081, 1193, 1198, 1218], "highest_longitudinal_frequency_at_gamma_cm-1": 1238, "frequencies_at_zone_boundary_cm-1": {"q = (0, 0, 3/2)": [34, 34, 83, 89, 89, 113, 113, 120, 120, 128, 128, 131, 136, 145, 154, 154, 162, 168, 168, 185, 186, 207, 212, 212, 223, 223, 223, 233, 247, 247, 256, 256, 256, 272, 272, 282, 284, 284, 297, 297, 300, 319, 326, 326, 328, 339, 339, 356, 356, 382, 382, 394, 394, 409, 428, 435, 439, 439, 440, 440, 452, 486, 514, 537, 537, 537, 537, 560, 568, 583, 590, 594, 594, 595, 595, 641, 641, 643, 643, 646, 654, 972, 972, 980, 980, 990, 990, 990, 993, 993, 1002, 1005, 1005, 1010, 1010, 1050, 1050, 1055, 1055, 1062, 1069, 1179, 1189, 1198, 1239], "q = (1/2, 0, 1/2)": [34, 45, 78, 88, 93, 99, 103, 107, 114, 119, 125, 126, 146, 149, 155, 156, 164, 173, 181, 187, 197, 200, 202, 204, 211, 226, 230, 238, 240, 248, 252, 254, 265, 271, 272, 285, 287, 294, 300, 305, 308, 317, 317, 330, 338, 342, 349, 359, 359, 372, 373, 387, 402, 414, 416, 430, 434, 440, 443, 445, 451, 454, 464, 535, 539, 542, 544, 560, 565, 584, 584, 589, 594, 608, 610, 634, 638, 641, 641, 650, 661, 973, 977, 980, 981, 985, 993, 993, 995, 1001, 1003, 1004, 1008, 1009, 1013, 1047, 1053, 1054, 1056, 1064, 1069, 1179, 1193, 1209, 1210], "q = (0, 1/2, 1)": [39, 45, 78, 79, 88, 103, 109, 110, 118, 127, 130, 130, 137, 138, 142, 144, 158, 159, 168, 174, 180, 194, 198, 200, 221, 230, 233, 240, 248, 249, 251, 268, 274, 276, 282, 292, 292, 296, 297, 303, 305, 316, 325, 331, 333, 344, 345, 352, 365, 372, 374, 386, 387, 399, 408, 425, 426, 442, 443, 445, 450, 468, 478, 530, 535, 541, 543, 558, 560, 584, 590, 591, 595, 597, 604, 631, 635, 642, 651, 656, 659, 974, 975, 981, 986, 987, 989, 994, 996, 1000, 1001, 1004, 1006, 1008, 1011, 1046, 1050, 1056, 1059, 1062, 1067, 1174, 1195, 1205, 1215]}, "dispersion_cm-1": {"(ζ, 0, 0)": {"ζ = 0": [0, 0, 0, 56, 63, 93, 93, 123, 128, 129, 130, 150, 150, 155, 156, 173, 173, 176, 177, 179, "…", 1081, 1182, 1193, 1198, 1218], "ζ = 3/4*": [37, 42, 66, 86, 94, 99, 103, 114, 120, 124, 130, 137, 145, 146, 152, "…", 1072, 1170, 1196, 1201, 1227], "ζ = 3/2": [39, 45, 78, 79, 88, 103, 109, 110, 118, 127, 130, 130, 137, 138, 142, "…", 1067, 1174, 1195, 1205, 1215]}, "(ζ, ζ, 0)": {"ζ = 0": [0, 0, 0, 56, 63, 93, 93, 123, 128, 129, 130, 150, 150, 155, 156, 173, 173, 176, 177, 179, "…", 1081, 1182, 1193, 1198, 1218], "ζ = 1/3*": [38, 44, 64, 90, 92, 102, 103, 110, 113, 117, 124, 126, 142, 144, 151, "…", 1067, 1181, 1191, 1202, 1214], "ζ = 1/2": [39, 45, 78, 79, 88, 103, 109, 110, 118, 127, 130, 130, 137, 138, 142, "…", 1067, 1174, 1195, 1205, 1215]}, "(0, 0, ζ)": {"ζ = 0": [0, 0, 0, 56, 56, 93, 93, 123, 128, 128, 130, 150, 150, 155, 157, 173, 173, 177, 177, 177, 187, 191, 191, 195, "…", 1081, 1141, 1193, 1218, 1238], "ζ = 3/4*": [37, 37, 62, 62, 68, 98, 98, 110, 126, 126, 142, 148, 150, 150, 155, 157, 157, 175, 175, 178, 191, 198, 198, "…", 1076, 1155, 1194, 1211, 1238], "ζ = 3/2": [34, 34, 83, 89, 89, 113, 113, 120, 120, 128, 128, 131, 136, 145, 154, 154, 162, 168, 168, 185, 186, 207, "…", 1069, 1179, 1189, 1197, 1239]}}, "density_of_states": {"bin_width_cm-1": 100, "percent_of_modes": [5, 16, 16, 13, 10, 10, 7, 0, 0, 8, 11, 2, 2]}, "mean_frequency_cm-1": 496, "mean_frequency_by_element_cm-1": {"Ba": 88, "Ti": 327, "P": 641, "O": 505}, "debye_temperature_of_the_mean_frequency_K": 952, "widest_gap_cm-1": 305, "branch_groups": [{"branches": 63, "range_cm-1": [0, 514], "kinetic_energy_percent": {"O": 70, "Ti": 16}}, {"branches": 4, "range_cm-1": [528, 547], "kinetic_energy_percent": {"O": 62, "P": 33}}, {"branches": 2, "range_cm-1": [556, 568], "kinetic_energy_percent": {"O": 68, "P": 27}}, {"branches": 6, "range_cm-1": [580, 612], "kinetic_energy_percent": {"O": 53, "P": 35, "Ti": 12}}, {"branches": 6, "range_cm-1": [626, 666], "kinetic_energy_percent": {"O": 64, "P": 28}}, {"branches": 14, "range_cm-1": [971, 1013], "kinetic_energy_percent": {"O": 62, "P": 38}}, {"branches": 6, "range_cm-1": [1046, 1081], "kinetic_energy_percent": {"O": 95}}, {"branches": 4, "range_cm-1": [1141, 1239], "kinetic_energy_percent": {"O": 67, "P": 33}}], "zero_point_energy_meV_per_atom": 92.3, "vibrational_free_energy_meV_per_atom": {"50 K": 92, "100 K": 91, "200 K": 83, "298 K": 70, "600 K": -2, "1000 K": -150}, "vibrational_entropy_J_per_K_mol_atoms": {"50 K": 1.1, "100 K": 3.9, "200 K": 10.3, "298 K": 16.0, "600 K": 29.3, "1000 K": 40.9}, "isochoric_heat_capacity_J_per_K_mol_atoms": {"50 K": 2.3, "100 K": 6.3, "200 K": 12.4, "298 K": 16.1, "600 K": 21.5, "1000 K": 23.5}, "isochoric_specific_heat_at_298_K_J_per_g_K": 0.628, "mean_on_site_force_constant_N_per_m": {"Ba": 104, "Ti": 386, "P": 975, "O": 347}, "rms_displacement_along_one_axis_at_298_K_Å": {"Ba": 0.136, "Ti": 0.067, "P": 0.067, "O": 0.099}, "rms_displacement_along_one_axis_at_0_K_Å": {"Ba": 0.046, "Ti": 0.039, "P": 0.039, "O": 0.06}, "rms_displacement_by_axis_at_298_K_Å": {"Ba": {"c": 0.062, "perpendicular to c": 0.161}, "Ti": {"c": 0.062, "perpendicular to c": 0.069}, "P": {"c": 0.067, "perpendicular to c": 0.068}, "O": {"c": 0.097, "perpendicular to c": 0.1}}}, "structure": {"cell": {"a": 8.296, "c": 23.272}, "sites": [["Ba", "3a", 0, 0, 0], ["Ti", "6c", 0, 0, 0.151], ["Ti", "6c", 0, 0, 0.3521], ["P", "18f", 0.0002, 0.283, 0.7488], ["O", "18f", 0.0091, 0.1893, 0.0954], ["O", "18f", 0.0324, 0.8304, 0.1961], ["O", "18f", 0.0668, 0.2156, 0.3971], ["O", "18f", 0.0797, 0.2203, 0.6997]], "relaxed_in": "r²SCAN", "starting_structure": "a calculated one from the Materials Cloud three-dimensional crystals database, as copied in the data set Massive Atomic Diversity"}, "ground_state": {"method": "r²SCAN", "program": "dft", "energy_above_hull_meV_per_atom": 0, "magnetic_order": "none"}, "notes_on_the_results": {"notes": ["The zone's boundary is listed only where a wave doubles the cell. The softest mode there has 84% of its kinetic energy on Ba and 12% on O, and moves the atoms mostly perpendicular to c. Ba moves furthest."]}, "run_times": {"this_property": ["r²SCAN single point, 164 runs: from 13 s (35 atoms, 4×4×4 k-mesh) to 87 s (70 atoms, 32 k-points) on 16 vCPUs (AMD EPYC), summing to 2.3 h.", "r²SCAN DFPT permittivity and Born charges with their ground state (35 atoms, 25 k-points, further k-points of its own for the field's response): 23 s on 16 vCPUs (AMD EPYC).", "phonopy, phonon spectrum and thermal properties from given force constants (35 atoms): 15 s on 4 vCPUs (AMD EPYC).", "phonopy, phonon density of states from given force constants (35 atoms): 7 s on 4 vCPUs (AMD EPYC).", "phonopy, phonon dispersion from given force constants (35 atoms): 2 s on 4 vCPUs (AMD EPYC).", "Together these used 37 vCPU-hours."]}}